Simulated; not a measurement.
{"formula": "Sc3Zr3RuTe2", "space_group": "P-62m", "property": "Bader charges", "method": {"name": "r²SCAN, with Bader's analysis of the density", "program": "our DFT code", "known_error": "In our tests on over 100 crystals, our DFT code's and VASP's mean charges of an element differed by 0.01 e in the median, and by about 0.3 e at most, in perchlorates, where our DFT code's match a calculation with all the electrons."}, "notes": ["A Bader charge is not an oxidation state: in a salt it's usually smaller, and in an alloy it also counts how the atoms share the space.", "Our own script averages the atoms' charges, and gives any maximum of the density on a bond between two like atoms of a non-metal or metalloid to those atoms.", "Electrons between the atoms, as in an electride, count as an atom's unless the density has a maximum there.", "The values leave out spin–orbit coupling."], "structure": {"cell": {"a": 7.881, "c": 3.685}, "sites": [["Sc", "3f", 0.3978, 0, 0], ["Zr", "3g", 0.7553, 0, 0.5], ["Ru", "1a", 0, 0, 0], ["Te", "2d", "1/3", "2/3", 0.5]], "relaxed_in": "r²SCAN", "starting_structure": "a calculated one from the Open Quantum Materials Database"}, "values": {"mean_charges_e": {"Sc": 1.31, "Zr": 0.83, "Ru": -2.88, "Te": -1.78}, "mean_basin_volumes_Å3": {"Sc": 13.4, "Zr": 19.7, "Ru": 30.5, "Te": 34.3}}, "ground_state": {"method": "r²SCAN", "program": "our DFT code", "energy_above_hull_meV_per_atom": 38, "magnetic_order": "none"}, "run_times": {"this_property": ["Our DFT code, r²SCAN single point with Bader charges (9 atoms, 686 k-points): 51 s on 4 vCPUs (AMD EPYC)."]}}